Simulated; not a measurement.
{"formula": "LaRuIrB2", "space_group": "I-4m2", "property": "optical response and colour of a metal", "method": {"name": "r²SCAN", "program": "dft", "known_error": "In our tests on 21 metals, its reflectance near 633 nm missed the measured one by 4 percentage points in the median, but by 19 to 28 in copper, TiN and AuAl₂, and in an earlier test by 38 in VN."}, "notes": ["The spectrum is that of independent particles, without local fields or spin–orbit coupling. The free electrons' damping isn't calculated, but taken as 0.1 eV. The transitions between bands are smeared by 0.1 eV, and their lifetimes, which would smooth peaks and dips, are left out.", "A reflectance is a flat surface's at normal incidence, and the colour is that of its mirror reflection in daylight. They and ε are means over polarisations. The film is free-standing and has that mean ε, and the sunlight is AM1.5G. The sphere is far smaller than the wavelength, and a value for a range is a mean over photon energy.", "r²SCAN misplaces the f levels of La, so the transitions from or to them are unreliable.", "The lowest plasmon is taken as the first energy at which ε₁ rises through zero with an ε₂ under 2, or under 5 if that zero is sharp. The strongest peak of energy loss can lie far higher. Over 8 eV ε₁ often grazes zero, so the plasmon can be many eV wide, and another zero could have counted. Its energy hasn't been tested against measurement."], "structure": {"cell": {"a": 3.949, "c": 10.14}, "sites": [["La", "2a", 0, 0, 0], ["Ru", "2c", 0, 0.5, 0.25], ["Ir", "2d", 0, 0.5, 0.75], ["B", "4e", 0, 0, 0.3264]], "relaxed_in": "r²SCAN", "starting_structure": "a calculated one from the Alexandria database"}, "values": {"unscreened_plasma_energy_of_free_electrons_eV": 2.98, "least_unscreened_plasma_energy_over_polarisations_eV": 2.77, "polarisation_of_plasmon_and_onset": "across c", "lowest_plasmon_eV": 13.52, "interband_onset_eV": null, "reflectance_percent": {"450 nm": 42, "550 nm": 42, "633 nm": 41, "650 nm": 40}, "permittivity_at_633_nm": {"ε1": 10, "ε2": 13}, "interband_ε2": {"0.5 eV": 41, "0.75 eV": 21, "1 eV": 15, "1.25 eV": 13, "1.5 eV": 10, "2 eV": 13, "3 eV": 12, "5 eV": 8.9}, "colour_CIELAB": {"L*": 70, "a*": 0, "b*": 0, "C*": 0}, "sunlight_absorbed_by_an_opaque_piece_percent": 56, "daylight_through_a_10_nm_film_percent": 32, "width_of_hyperbolic_range_eV": 0.0, "absorption_of_a_small_sphere_in_water_um2_per_um3": {"400 to 700 nm": 12, "700 to 1350 nm": 7.9}, "mean_interband_ε2_from_800_to_2500_nm": 18}, "ground_state": {"method": "r²SCAN", "program": "dft", "energy_above_hull_meV_per_atom": 36, "magnetic_order": "none"}, "notes_on_the_results": {"notes": ["The free electrons' plasma energy is 2.98 eV (3.1 across c and 2.8 along c). The plasmon is given for light polarised across c, where the crystal conducts best. That polarisation's ε₁ first rises through zero at 1.19 eV, but with an ε₂ of 12 that is too damped to count as a plasmon. The lowest zero that is sharp, or has little loss, is the plasmon at 13.52 eV.", "Up to 8 eV, the mean ε₂ of the transitions between bands has a local peak of 13 at 2.2 eV. For light polarised across c, the ε₂ of the transitions between bands is already over 1 at 0.3 eV, the lowest energy that is looked at, so no onset is given. A clear window, in which it stays under 1 just above the plasmon, is looked for only where the plasmon lies under 5 eV.", "At 633 nm, depending on the polarisation, it reflects 42% across c and 37% along c, a contrast of 6 points by the unrounded values.", "Between 0.5 and 5 eV, a small sphere of it in water absorbs with its most prominent peak at 1.32 eV, where its cross-section for each volume is 9.0 μm² per μm³ and ε is 3.4 + 11i for the polarisation that absorbs most. By 5 eV that cross-section has risen further, to 53. The sphere's plasmon needs ε₁ near −3.5 and a small ε₂.", "From 5.84 eV to 6.78 eV, ε₁ is negative for one polarisation and positive for another, and that is the widest of several such stretches. But to count as hyperbolic it has to be larger in size than ε₂ in both, and no such range is 0.05 eV wide. Within that stretch it comes nearest at 6.24 eV, where ε is −0.52 + 8.3i across c and 3.2 + 5.7i along c."]}, "run_times": {"this_property": ["r²SCAN single point with independent-particle optics (5 atoms, 864 k-points, 73 bands, k·p interpolation between the k-points): 62 s on 4 vCPUs (AMD EPYC)."]}}